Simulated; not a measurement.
{"formula": "Sc2RhGa", "space_group": "Fm-3m", "property": "relaxed structure and formation energy", "method": {"name": "r²SCAN", "program": "dft", "known_error": "On alloys and other crystals with few anions or none in our tests, it missed measured formation enthalpies by 0.05 eV per atom and volumes by 1.5% on average. Its competing phases and elements may have used any of our builds. Put on one zero, their energies agreed within 0.13 meV per atom in nine of ten, but about one magnetic run in fifty ended in another state."}, "notes": ["A learned potential took the relaxation's first steps, and DFT finished it. No distortion of lower symmetry was looked for, except any that an order of spins or orbitals brings, so the crystal may be unstable against one.", "The hull is built from a list of measured and predicted phases of these elements, in the same method. Most of those were relaxed by a learned potential and then loosely by DFT, which in a few left the potential's cell as it was.", "In our tests the cohesive energies of 22 transition metals missed by 0.4 eV per atom on average, and a compound carries its elements' errors in proportion.", "The states at the Fermi level are averaged over about 0.1 eV.", "The formation energy is relative to hcp Sc (ferromagnetic in r²SCAN, unlike the real metal; the moments lower that metal by about 40 meV per Sc atom), fcc Rh and α-Ga."], "values": {"formation_energy_eV_per_atom": -0.818, "energy_above_hull_meV_per_atom": 61, "cohesive_energy_eV_per_atom": 4.9, "band_gap_eV": 0.0, "states_at_fermi_level_per_eV_per_atom": 0.5, "unenhanced_sommerfeld_coefficient_mJ_per_K2_per_mol_of_atoms": 1.17, "density_g_per_cm3": 6.17, "volume_Å3_per_atom": 17.66, "magnetic_order": "none", "dimensions_of_bonding": 3, "is_polar": false, "nearest_neighbours_Å": {"Sc–Ga": 2.84, "Sc–Rh": 2.84}, "neighbours": {"Sc": "4 Ga at 2.84 Å, 4 Rh at 2.84 Å and 6 Sc at 3.28 Å", "Rh": "8 Sc at 2.84 Å and 6 Ga at 3.28 Å", "Ga": "8 Sc at 2.84 Å and 6 Rh at 3.28 Å"}, "lowest_mixture_of_other_formulas": [{"formula": "ScGa", "space_group": "Cmcm", "share_of_atoms": 0.5, "formation_energy_eV_per_atom": -0.683, "structure_is_from": "the Materials Project"}, {"formula": "ScRh", "space_group": "Pm-3m", "share_of_atoms": 0.5, "formation_energy_eV_per_atom": -1.075, "structure_is_from": "the Materials Project"}], "energy_above_that_mixture_meV_per_atom": 61}, "structure": {"cell": {"a": 6.562}, "sites": [["Sc", "8c", 0.25, 0.25, 0.25], ["Rh", "4a", 0, 0, 0], ["Ga", "4b", 0.5, 0.5, 0.5]], "relaxed_in": "r²SCAN", "before_relaxation": {"source": "a calculated one from the Alexandria database", "space_group": "Fm-3m", "cell": {"a": 6.597}, "sites": [["Sc", "8c", 0.25, 0.25, 0.25], ["Rh", "4a", 0, 0, 0], ["Ga", "4b", 0.5, 0.5, 0.5]]}}, "notes_on_the_results": {"notes": ["Another structure of this formula, one from Alexandria in space group P4/mmm, lies 37 meV per atom below the crystal. That structure has a formation energy of −0.855 eV per atom and 17.7 Å³ per atom, and is listed with 4 atoms in its primitive cell. On its own mesh of k-points, that structure's gap is zero in r²SCAN.", "No lower state came from starting with parallel or opposed spins."]}, "run_times": {"relaxation_and_ground_state": ["The learned potential PET-MAD, first guess at the structure, which DFT may not use (4 atoms): 7 s on 4 vCPUs (AMD EPYC).", "r²SCAN single point, 8 runs: from 4 s (4 atoms, 432 k-points, light settings) to 16 s (8 atoms, 256 k-points, spin-polarised, light settings) on 4 vCPUs (Intel Xeon), summing to 61 s.", "r²SCAN relaxation, 2 runs (4 atoms): 6 s (8×8×8 k-mesh, 5 steps) and 11 s (14×14×14 k-mesh, 4 steps) on 4 vCPUs (Intel Xeon).", "r²SCAN single point with band energies (4 atoms, 9×9×9 k-mesh, bands at 108 k-points): 8 s on 4 vCPUs (Intel Xeon).", "Together these used 6.2 vCPU-minutes."]}}